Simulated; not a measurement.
{"formula": "ScInO", "space_group": "R-3m", "property": "band gap", "method": {"name": "HSE06, without phonons or spin–orbit coupling, but for the values that name the coupling", "program": "dft", "known_error": "In our tests HSE06 closed several narrow gaps, of up to 0.3 eV, and an optical one of 0.75 eV. A zero can also be false where the real crystal has a lower symmetry."}, "notes": ["The calculation keeps the crystal's symmetry, so it could miss a gap that needs orbitals or charges to order, or atoms to pair."], "values": {"band_gap_eV": 0.0, "band_gap_with_spin_orbit_eV": 0.0}, "structure": {"cell": {"a": 3.458, "c": 30.634}, "sites": [["Sc", "6c", 0, 0, 0.1223], ["In", "6c", 0, 0, 0.3719], ["O", "6c", 0, 0, 0.1951]], "relaxed_in": "r²SCAN", "starting_structure": "a calculated one from the Alexandria database"}, "ground_state": {"method": "r²SCAN", "program": "dft", "energy_above_hull_meV_per_atom": 102, "band_gap_eV": 0.0, "magnetic_order": "none"}, "notes_on_the_results": {"notes": ["When HSE06 is made self-consistent with spin–orbit coupling, there is still no gap."]}, "run_times": {"this_property": ["HSE06 single point with band energies (6 atoms, 169 k-points, bands at 4 k-points): 50 s on 16 vCPUs (AMD EPYC).", "r²SCAN+SOC single point with band energies (6 atoms, 338 k-points, with a search for the band edges over many further k-points): 11 s on 16 vCPUs (Intel Xeon).", "HSE06+SOC single point with band energies (6 atoms, 169 k-points, bands at 2 k-points): 3.3 min on 16 vCPUs (AMD EPYC).", "Together these used 69 vCPU-minutes."]}}